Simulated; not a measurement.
{"series": "TaCp(CO)2* → TaCp(CO)* + CO* (Cp is cyclopentadienyl, C5H5), on the clean faces of conductors", "what_changes": "the face", "about": "These values are gathered from the members' own records, and the series may have further members that aren't given here. A pair of members is compared in the methods that have both. The methods disagree on it if two put it in opposite orders, each by more than any stated margin, and it's otherwise too close to tell if one is within that margin. Signs are counted likewise. A percentage is null where the mean size is within the margin. Agreement between methods doesn't show that they're right.", "quantities": [{"quantity": "the reaction's energy, in eV", "methods_and_checks": ["Plane-wave PAW DFT. rev-vdW-DF2 made the structures and vibrations, from starts that learned potentials proposed, and r²SCAN+rVV10, optB88-vdW and RPBE are single points on those structures. optB88-vdW is close kin to rev-vdW-DF2, so their agreement shows little, and RPBE has no dispersion, so it binds large fragments too weakly. A star marks what is adsorbed. Each fragment is alone in its cell on a clean face, where a film that grows is crowded and rough. Energies are electronic, with no zero-point energy unless they say so. Against 9 binding energies of H, O and small molecules on Ru, Rh and Ir, derived from measurements, the mean absolute error was 0.33 eV (29% of the mean size) in rev-vdW-DF2, 0.49 (43%) in r²SCAN+rVV10, 0.33 (29%) in optB88-vdW and 0.29 (25%) in RPBE. In rev-vdW-DF2, all of them were too strong. RPBE's error is mostly that of NH₃ and two alkanes, which it binds too weakly or not at all. In rev-vdW-DF2, 7 differences between them of over 0.2 eV (0.61 on average) were 25% off, and 100% had the right sign. So rev-vdW-DF2 missed our pass mark (0.2 eV and 25%, with differences under 50% off and 85% right in sign). Trends between faces are barely tested. No measured case had a halogen, a precursor or a large ligand, or was on Mo or a compound. In all 26 whole reactions that were checked against tabulated enthalpies (of metal halides, carbonyls and RuO₄), all four methods put the way from the gaseous precursor to the film too far uphill, by a mean 1.6 to 1.9 eV a molecule (47% to 57% of the mean size). Their spread doesn't show this error, and how it's shared among the steps is unknown."], "members": [{"member": "Al₃Ta(110)", "rev-vdW-DF2": 0.16, "r²SCAN+rVV10": 0.23, "optB88-vdW": 0.23, "RPBE": 0.3}, {"member": "TaSi₂(10-12)", "note": "TaCp(CO)2* moves an atom of the slab by 1.21 Å, so it doesn't simply lie on the face as that was cut. TaCp(CO)* moves an atom of the slab by 0.97 Å, so it doesn't simply lie on the face as that was cut.", "rev-vdW-DF2": -0.53, "r²SCAN+rVV10": -0.62, "optB88-vdW": -0.49, "RPBE": -0.33}, {"member": "ε-TaN(10-11)", "note": "TaCp(CO)2* has a pose 0.38 eV lower in rev-vdW-DF2 that counts as broken, though its Ta–C distance is only 2.97 Å, so its energy depends on where a bond is taken to end.", "rev-vdW-DF2": -0.47, "r²SCAN+rVV10": -0.52, "optB88-vdW": -0.46, "RPBE": -0.33}], "agreement": {"margin": 0.05, "all methods but RPBE": {"on_each_member's_sign": {"agree": 3, "disagree": 0}, "on_each_pair's_order": {"agree": 2, "disagree": 0, "too_close_to_tell": 1}}, "all methods": {"on_each_member's_sign": {"agree": 3, "disagree": 0}, "on_each_pair's_order": {"agree": 2, "disagree": 0, "too_close_to_tell": 1}}, "r²SCAN+rVV10 against rev-vdW-DF2": {"on_each_member's_sign": {"agree": 3, "disagree": 0}, "on_each_pair's_order": {"agree": 3, "disagree": 0}, "mean_difference": -0.0233, "mean_absolute_difference_as_percent_of_the_mean_size": 18.1, "mean_absolute_difference_in_changes_between_members_as_percent_of_their_mean_size": 23.2}, "optB88-vdW against rev-vdW-DF2": {"on_each_member's_sign": {"agree": 3, "disagree": 0}, "on_each_pair's_order": {"agree": 2, "disagree": 0, "too_close_to_tell": 1}, "mean_difference": 0.04, "mean_absolute_difference_as_percent_of_the_mean_size": 10.3, "mean_absolute_difference_in_changes_between_members_as_percent_of_their_mean_size": 8.7}, "RPBE against rev-vdW-DF2": {"on_each_member's_sign": {"agree": 3, "disagree": 0}, "on_each_pair's_order": {"agree": 2, "disagree": 0, "too_close_to_tell": 1}, "mean_difference": 0.16, "mean_absolute_difference_as_percent_of_the_mean_size": 41.4, "mean_absolute_difference_in_changes_between_members_as_percent_of_their_mean_size": 8.7}}}, {"quantity": "the barrier, as the rise from the reactants to the highest of them, the top and the products, in eV", "methods_and_checks": ["Plane-wave PAW DFT. rev-vdW-DF2 made the structures and vibrations, from starts that learned potentials proposed, and r²SCAN+rVV10, optB88-vdW and RPBE are single points on those structures. optB88-vdW is close kin to rev-vdW-DF2, so their agreement shows little, and RPBE has no dispersion, so it binds large fragments too weakly. A star marks what is adsorbed. Each fragment is alone in its cell on a clean face, where a film that grows is crowded and rough. Energies are electronic, with no zero-point energy unless they say so. Against 15 barriers of small molecules on Ru, Rh, Ir and NiAl, derived from measurements (three are those of functionals that match molecular beams, one of them RPBE), the mean absolute error was 0.41 eV (46% of the mean size) in rev-vdW-DF2, 0.50 (55%) in r²SCAN+rVV10, 0.35 (39%) in optB88-vdW and 0.16 (18%) in RPBE. On average rev-vdW-DF2 put the 7 from the gas 0.56 eV (77%) too low, the 5 splittings on the surface 0.29 eV (31%) too low and the 3 recombinations 0.28 eV (22%) too high. In rev-vdW-DF2, 29 differences between them of over 0.2 eV (0.87 on average) were 58% off, and 86% had the right sign. So rev-vdW-DF2 missed our pass mark (0.2 eV and 25%, with differences under 50% off and 85% right in sign). RPBE met it. Trends between faces are barely tested. No measured case had a halogen, a precursor or a large ligand, or was on Mo or a silicide. In all 26 whole reactions that were checked against tabulated enthalpies (of metal halides, carbonyls and RuO₄), all four methods put the way from the gaseous precursor to the film too far uphill, by a mean 1.6 to 1.9 eV a molecule (47% to 57% of the mean size). Their spread doesn't show this error, and how it's shared among the steps is unknown."], "members": [{"member": "Al₃Ta(110)", "rev-vdW-DF2": 0.55, "r²SCAN+rVV10": 0.57, "optB88-vdW": 0.6, "RPBE": 0.73}, {"member": "TaSi₂(10-12)", "note": "TaCp(CO)2* moves an atom of the slab by 1.21 Å, so it doesn't simply lie on the face as that was cut. TaCp(CO)* moves an atom of the slab by 0.97 Å, so it doesn't simply lie on the face as that was cut. ", "rev-vdW-DF2": 0.6, "r²SCAN+rVV10": 0.64, "optB88-vdW": 0.59, "RPBE": 0.37}, {"member": "ε-TaN(10-11)", "note": "TaCp(CO)2* has a pose 0.38 eV lower in rev-vdW-DF2 that counts as broken, though its Ta–C distance is only 2.97 Å, so its energy depends on where a bond is taken to end.", "rev-vdW-DF2": 0.04, "r²SCAN+rVV10": 0.07, "optB88-vdW": 0.04, "RPBE": 0.0}], "agreement": {"margin": 0.05, "all methods but RPBE": {"on_each_member's_sign": {"agree": 2, "disagree": 0, "too_close_to_tell": 1}, "on_each_pair's_order": {"agree": 2, "disagree": 0, "too_close_to_tell": 1}}, "all methods": {"on_each_member's_sign": {"agree": 2, "disagree": 0, "too_close_to_tell": 1}, "on_each_pair's_order": {"agree": 2, "disagree": 1}}, "r²SCAN+rVV10 against rev-vdW-DF2": {"on_each_member's_sign": {"agree": 2, "disagree": 0, "too_close_to_tell": 1}, "on_each_pair's_order": {"agree": 2, "disagree": 0, "too_close_to_tell": 1}, "mean_difference": 0.03, "mean_absolute_difference_as_percent_of_the_mean_size": 7.6, "mean_absolute_difference_in_changes_between_members_as_percent_of_their_mean_size": 3.6}, "optB88-vdW against rev-vdW-DF2": {"on_each_member's_sign": {"agree": 2, "disagree": 0, "too_close_to_tell": 1}, "on_each_pair's_order": {"agree": 2, "disagree": 0, "too_close_to_tell": 1}, "mean_difference": 0.0133, "mean_absolute_difference_as_percent_of_the_mean_size": 5.0, "mean_absolute_difference_in_changes_between_members_as_percent_of_their_mean_size": 10.7}, "RPBE against rev-vdW-DF2": {"on_each_member's_sign": {"agree": 2, "disagree": 0, "too_close_to_tell": 1}, "on_each_pair's_order": {"agree": 2, "disagree": 0, "too_close_to_tell": 1}, "mean_difference": -0.03, "mean_absolute_difference_as_percent_of_the_mean_size": 37.8, "mean_absolute_difference_in_changes_between_members_as_percent_of_their_mean_size": 73.2}}}]}